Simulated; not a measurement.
{"formula": "Ag2HgSnI6", "space_group": "P1", "property": "electric field gradients and quadrupole couplings", "method": {"name": "r²SCAN+rVV10", "program": "dft", "known_error": "These runs use's own PAW data, which differ from the ground state's."}, "notes": ["The gradients are for atoms at rest. Vzz is the tensor's principal value of largest size. A coupling is the size of eQVzz/h, for the isotope's tabulated quadrupole moment Q (Stone, IAEA, INDC(NDS)-0833, 2021). A site's number counts its element's sites in the structure's order.", "Spin–orbit coupling is left out, which can move the gradients at and beside Hg, Sn and I. In our tests it moved some heavy elements' by next to nothing, and Bi's in Bi₂Se₃ by over half.", "We haven't compared a gradient at Hg with measurement, so the known error doesn't cover it.", "The remaining notes are on the crystal's structure and ground state.", "r²SCAN+rVV10 puts Cu's and Ag's filled d levels too high, so such a compound's gap is typically 1 to 2 eV too narrow, and can close."], "caution": "Some of these results are doubtful; see the notes after them.", "structure": {"cell": {"a": 7.43, "b": 7.811, "c": 7.798, "alpha": 60.38, "beta": 69.15, "gamma": 80.21}, "sites": [["Ag", "1a", 0, 0, 0], ["Ag", "1a", 0.2107, 0.659, 0.6058], ["Hg", "1a", 0.7431, 0.6624, 0.7622], ["Sn", "1a", 0.9744, 0.3276, 0.3568], ["I", "1a", 0.2073, 1.0124, 0.2554], ["I", "1a", 0.2267, 0.6644, 0.9531], ["I", "1a", 0.2344, 0.3075, 0.5955], ["I", "1a", 0.6927, 0.6958, 0.4137], ["I", "1a", 0.7161, 0.2999, 0.1027], ["I", "1a", 0.71, 0.9965, 0.805]], "relaxed_in": "r²SCAN+rVV10", "starting_structure": "a calculated one from the Alexandria database"}, "values": {"sites": {"Ag1": {"Vzz_1e21_V_per_m2": 0.98, "asymmetry": 0.79}, "Ag2": {"Vzz_1e21_V_per_m2": 13.1, "asymmetry": 0.07}, "Hg": {"Vzz_1e21_V_per_m2": 42.7, "asymmetry": 0.05, "Vzz_axis": "at 84° to its shortest bond (to I)", "isotope": "201Hg", "quadrupole_coupling_size_MHz": 400, "highest_NQR_line_MHz": 200}, "Sn": {"Vzz_1e21_V_per_m2": 1.89, "asymmetry": 0.69}, "I1": {"Vzz_1e21_V_per_m2": -25.3, "asymmetry": 0.72, "isotope": "127I", "quadrupole_coupling_size_MHz": 422, "highest_NQR_line_MHz": 117}, "I2": {"Vzz_1e21_V_per_m2": 15.4, "asymmetry": 0.98, "isotope": "127I", "quadrupole_coupling_size_MHz": 256, "highest_NQR_line_MHz": 68.1}, "I3": {"Vzz_1e21_V_per_m2": -20.9, "asymmetry": 0.72, "isotope": "127I", "quadrupole_coupling_size_MHz": 347, "highest_NQR_line_MHz": 96.2}, "I4": {"Vzz_1e21_V_per_m2": 45.5, "asymmetry": 0.22, "isotope": "127I", "quadrupole_coupling_size_MHz": 757, "highest_NQR_line_MHz": 225}, "I5": {"Vzz_1e21_V_per_m2": 50.6, "asymmetry": 0.27, "isotope": "127I", "quadrupole_coupling_size_MHz": 841, "highest_NQR_line_MHz": 249}, "I6": {"Vzz_1e21_V_per_m2": 46.3, "asymmetry": 0.25, "isotope": "127I", "quadrupole_coupling_size_MHz": 771, "highest_NQR_line_MHz": 228}}}, "ground_state": {"method": "r²SCAN+rVV10", "program": "dft", "energy_above_hull_meV_per_atom": 29, "magnetic_order": "none"}, "notes_on_the_results": {"notes": ["Where the asymmetry is near 1, Vzz's sign and axis say little.", "The remaining notes are on the crystal's structure and ground state.", "The crystal's relaxation moved far from the starting structure."]}, "run_times": {"this_property": ["r²SCAN+rVV10 single point with electric field gradients (10 atoms, 5×5×5 k-mesh): 1.9 min on 4 vCPUs (Intel Xeon)."]}}